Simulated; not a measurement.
{"formula": "La2YAu2", "space_group": "P4/mbm", "property": "Mössbauer parameters", "of": {"nucleus": "197Au"}, "method": {"name": "r²SCAN", "program": "dft", "known_error": "Those of linear gold(I) were 11 to 38% too small, and those of square-planar gold(III) up to 1.9 mm/s off, most of all where the measured one is near zero."}, "notes": ["Spin–orbit coupling is left out, which can move the gradients at and beside Au. In our tests it moved some heavy elements' by next to nothing, and Bi's in Bi₂Se₃ by over half.", "The line was fitted to shifts from −1.47 to +2.45 mm/s, so one outside that range may be further off."], "values": {"sites": {"Au": {"isomer_shift_mm_per_s": null, "quadrupole_splitting_mm_per_s": 3.58, "Vzz_1e21_V_per_m2": 31.8, "asymmetry": 0.62, "Vzz_axis": "along c"}}}, "structure": {"cell": {"a": 8.395, "c": 4.006}, "sites": [["La", "4g", 0.1658, 0.6658, 0], ["Y", "2b", 0, 0, 0.5], ["Au", "4h", 0.3677, 0.8677, 0.5]], "relaxed_in": "r²SCAN", "starting_structure": "a calculated one from the Alexandria database"}, "ground_state": {"method": "r²SCAN", "program": "dft", "energy_above_hull_meV_per_atom": 38, "magnetic_order": "none"}, "notes_on_the_results": {"notes": ["The parameters are for atoms at rest. Velocities are for the γ ray of 77.3 keV. The splitting has the sign of eQVzz, for the ground level's tabulated quadrupole moment Q of +547 mb (Stone, IAEA, INDC(NDS)-0833, 2021).", "At Au the isomer shift comes out as +7.08 mm/s.", "By Löwdin's projections in the DFT code, Au's d orbitals hold 9.56 electrons, and dxy + dx²−y² − (dxz + dyz)/2 − dz² is −0.02, with z along the axis of Vzz. These counts move charge from anions to cations, so they compare only between sites with like neighbours, and to about 0.03 electron. A positive imbalance makes Vzz more positive, but uneven p orbitals, which aren't counted, often outweigh it.", "The isomer shift is against a source in Pt, from the density at the nucleus by a straight line that is fitted to the measured shifts of 12 sites. It misses those by nearly a fifth of their range, so the shift isn't given as a value."]}, "run_times": {"this_property": ["r²SCAN single point with electric field gradients (10 atoms, 1,372 k-points): 79 s on 4 vCPUs (Intel Xeon).", "r²SCAN single point with electric field gradients on a coarser k-mesh as a check (10 atoms, 640 k-points): 78 s on 4 vCPUs (Intel Xeon).", "r²SCAN single point (10 atoms, 300 k-points): 26 s on 4 vCPUs (AMD EPYC).", "Together these used 12 vCPU-minutes."]}}